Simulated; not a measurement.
{"formula": "CoH4C6O3", "space_group": "P-1", "property": "orbital make-up of the electronic states", "method": {"name": "r²SCAN+rVV10, with Löwdin's projections of the states", "program": "our DFT code", "known_error": "In our tests on 61 crystals, our DFT code and VASP agreed within 0.05 eV on a centre and 1 point on a share nine times in ten, but another choice of orbitals often changes a share by 10 to 60% of itself, and typically moves a centre by 0.1 eV, or by 0.3 for an early metal's d and 0.7 for a metal's p."}, "notes": ["Our DFT code projects the states on free atoms' orbitals, made orthogonal by Löwdin's method, and our own script averages over energy, so counts and shares are approximate.", "A shell's centre is the mean energy of the middle 80% of its filled states, over all its element's atoms, and its marks are the means around their 10% and 90% points. Its count includes its share of the bonds, so a formally empty shell has one too.", "What a shell has below the lowest energy that is counted, as in the 2s bands of N, O and F, is left out, so its count can be short.", "Energies are from the valence-band top, and states are counted down to −12 eV. A shell may have gaps between its marks, so its centre is a mean and needn't be a level. Weight in a distant band can pull a mark far out, and the centre too.", "The shares of the highest filled and the lowest empty state are means over any states that are degenerate with them. Those within 0.3 eV can differ, since a flatter band nearby can outweigh that state.", "The rest of the states lies in shells that aren't named, such as most elements' outer s, or in no orbital, as between the atoms. Most metals' empty p shells aren't projected on, so their neighbours' counts and shares take in part of that weight.", "The remaining notes are on the crystal's structure and ground state.", "In a crystal of molecules, the gap in r²SCAN+rVV10 was typically 35 to 45% narrower than by G₀W₀ in our tests."], "values": {"filled_shells": {"Co 3d": {"electrons_per_atom": 7.7, "centre_eV": -2.2, "lower_mark_eV": -6.3, "upper_mark_eV": -0.6}, "H 1s": {"electrons_per_atom": 0.6, "centre_eV": -6.02, "lower_mark_eV": -9.4, "upper_mark_eV": -3.7}, "C 2p": {"electrons_per_atom": 2.6, "centre_eV": -5.5, "lower_mark_eV": -8.3, "upper_mark_eV": -1.8}, "O 2p": {"electrons_per_atom": 4.4, "centre_eV": -6.69, "lower_mark_eV": -9.3, "upper_mark_eV": -4.1}}, "shares_within_0.3_eV_of_the_valence_band_top_percent": {"Co 3d": 54, "C 2p": 20, "O 2p": 10, "H 1s": 1, "the rest": 15}, "shares_within_0.3_eV_of_the_conduction_band_bottom_percent": {"C 2p": 44, "Co 3d": 32, "O 2p": 4, "H 1s": 1, "the rest": 18}, "shares_of_the_highest_filled_state_percent": {"Co 3d": 53, "C 2p": 21, "O 2p": 10, "H 1s": 1, "the rest": 16}, "shares_of_the_lowest_empty_state_percent": {"C 2p": 43, "Co 3d": 30, "O 2p": 3, "H 1s": 2, "the rest": 21}}, "structure": {"cell": {"a": 6.437, "b": 6.473, "c": 7.994, "alpha": 88.74, "beta": 78.67, "gamma": 77.42}, "sites": [["Co", "2i", 0.1561, 0.2784, 0.2461], ["H", "2i", 0.1052, 0.6807, 0.1817], ["H", "2i", 0.1686, 0.3579, 0.7318], ["H", "2i", 0.3768, 0.3521, 0.4918], ["H", "2i", 0.4069, 0.5197, 0.3059], ["C", "2i", 0.0031, 0.5975, 0.27], ["C", "2i", 0.0697, 0.7974, 0.8051], ["C", "2i", 0.0744, 0.516, 0.4203], ["C", "2i", 0.246, 0.0533, 0.3594], ["C", "2i", 0.3031, 0.4378, 0.393], ["C", "2i", 0.3408, 0.2765, 0.0486], ["O", "2i", 0.2132, 0.8507, 0.8429], ["O", "2i", 0.3089, 0.9145, 0.4409], ["O", "2i", 0.4608, 0.2683, 0.921]], "relaxed_in": "r²SCAN+rVV10", "starting_structure": "a measured one from the Crystallography Open Database"}, "ground_state": {"method": "r²SCAN+rVV10", "program": "our DFT code", "energy_above_hull_meV_per_atom": 313, "magnetic_order": "none"}, "notes_on_the_results": {"notes": ["The remaining notes are on the crystal's structure and ground state.", "Its volume ends 8% smaller than in the measured structure from which it began. The calculation leaves out thermal and zero-point expansion."]}, "run_times": {"this_property": ["Our DFT code, r²SCAN+rVV10 single point with density of states (28 atoms, 4×4×4 k-mesh, 567-point k-mesh for the density of states): 51 s on 16 vCPUs (AMD EPYC)."]}}